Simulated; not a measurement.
{"formula": "La5Cu2Ge", "space_group": "I4/mcm", "property": "Bader charges", "method": {"name": "r²SCAN, with Bader's analysis of the density", "program": "our DFT code", "known_error": "In our tests on over 100 crystals, our DFT code's and VASP's mean charges of an element differed by 0.01 e in the median, and by about 0.3 e at most, in perchlorates, where our DFT code's match a calculation with all the electrons."}, "notes": ["Sites are numbered by element in the order of the structure's list, and are given only where an element's atoms differ by 0.05 e or more.", "A Bader charge is not an oxidation state: in a salt it's usually smaller, and in an alloy it also counts how the atoms share the space.", "Our own script averages the atoms' charges, and gives any maximum of the density on a bond between two like atoms of a non-metal or metalloid to those atoms.", "Electrons between the atoms, as in an electride, count as an atom's unless the density has a maximum there."], "caution": "The crystal's structure or ground state is in some doubt; see the notes after the results.", "values": {"mean_charges_e": {"La": 0.93, "Cu": -1.37, "Ge": -1.93}, "charges_of_unlike_sites_e": {"La1": 1.04, "La2": 0.91}, "mean_basin_volumes_Å3": {"La": 27.2, "Cu": 25.3, "Ge": 34.8}}, "structure": {"cell": {"a": 8.25, "c": 13.03}, "sites": [["La", "4c", 0, 0, 0], ["La", "16l", 0.1624, 0.6624, 0.1471], ["Cu", "8h", 0.3786, 0.8786, 0], ["Ge", "4a", 0, 0, 0.25]], "relaxed_in": "r²SCAN", "starting_structure": "a calculated one from the Alexandria database"}, "ground_state": {"method": "r²SCAN", "program": "our DFT code", "energy_above_hull_meV_per_atom": 45, "magnetic_order": "ferromagnetic", "kind_of_order_is_decided_in_this_method": false}, "notes_on_the_results": {"notes": ["The remaining notes are on the crystal's structure and ground state.", "The magnetic order is undecided, since the lowest states are too close to rank with confidence. DFT often gives a metal weak moments that the real one lacks, so this one's may not be real."]}, "run_times": {"this_property": ["Our DFT code, r²SCAN single point with Bader charges (16 atoms, 200 k-points, spin-polarised): 80 s on 16 vCPUs (Intel Xeon)."]}}